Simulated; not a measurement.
{"formula": "SrHfO3", "space_group": "P4mm", "property": "orbital make-up of the electronic states", "method": {"name": "r²SCAN, with Löwdin's projections of the states", "program": "our DFT code", "known_error": "In our tests on 61 crystals, our DFT code and VASP agreed within 0.05 eV on a centre and 1 point on a share nine times in ten, but another choice of orbitals often changes a share by 10 to 60% of itself, and typically moves a centre by 0.1 eV, or by 0.3 for an early metal's d and 0.7 for a metal's p."}, "notes": ["Our DFT code projects the states on free atoms' orbitals, made orthogonal by Löwdin's method, and our own script averages over energy, so counts and shares are approximate.", "A shell's centre is the mean energy of the middle 80% of its filled states, over all its element's atoms, and its marks are the means around their 10% and 90% points. Its count includes its share of the bonds, so a formally empty shell has one too.", "What a shell has below the lowest energy that is counted, as in the 2s bands of N, O and F, is left out, so its count can be short.", "Energies are from the valence-band top, and states are counted down to −12 eV. A shell may have gaps between its marks, so its centre is a mean and needn't be a level. Weight in a distant band can pull a mark far out, and the centre too.", "The shares of the highest filled and the lowest empty state are means over any states that are degenerate with them. Those within 0.3 eV can differ, since a flatter band nearby can outweigh that state.", "The rest of the states lies in shells that aren't named, such as most elements' outer s, or in no orbital, as between the atoms. Most metals' empty p shells aren't projected on, so their neighbours' counts and shares take in part of that weight.", "The empty d shell of Sr is projected on for the shares, and not for the counts.", "The d shell of Sr is wide enough to take in part of the neighbours' states, so its weight in the filled states can be too high.", "These states are calculated without spin–orbit coupling, which would split Hf 5d.", "The remaining notes are on the crystal's structure and ground state.", "The gap in r²SCAN is typically 20 to 30% too narrow, by our tests."], "caution": "The crystal's structure or ground state is in some doubt; see the notes after the results.", "structure": {"cell": {"a": 4.118, "c": 4.12}, "sites": [["Sr", "1a", 0, 0, 0], ["Hf", "1b", 0.5, 0.5, 0.4885], ["O", "1b", 0.5, 0.5, 0.9847], ["O", "2c", 0.5, 0, 0.4786]], "relaxed_in": "r²SCAN", "starting_structure": "a calculated one from the Materials Project"}, "values": {"filled_shells": {"Hf 5d": {"electrons_per_atom": 1.8, "centre_eV": -3.0, "lower_mark_eV": -3.9, "upper_mark_eV": -1.7}, "O 2p": {"electrons_per_atom": 5.1, "centre_eV": -1.9, "lower_mark_eV": -3.7, "upper_mark_eV": -0.5}}, "shares_within_0.3_eV_of_the_valence_band_top_percent": {"O 2p": 97, "Sr 4d": 2, "the rest": 1}, "shares_within_0.3_eV_of_the_conduction_band_bottom_percent": {"Hf 5d": 82, "Sr 4d": 16, "O 2p": 2, "the rest": 1}, "shares_of_the_highest_filled_state_percent": {"O 2p": 99, "the rest": 1}, "shares_of_the_lowest_empty_state_percent": {"Hf 5d": 82, "Sr 4d": 17}}, "ground_state": {"method": "r²SCAN", "program": "our DFT code", "energy_above_hull_meV_per_atom": 39, "magnetic_order": "none"}, "notes_on_the_results": {"notes": ["The remaining notes are on the crystal's structure and ground state.", "The crystal lies 39 meV per atom above another structure of this formula, one from the Materials Project in space group Pnma."]}, "run_times": {"this_property": ["Our DFT code, r²SCAN single point with density of states, 2 runs (5 atoms, 6×6×6 k-mesh, 14×14×14 k-mesh for the density of states): 29 s each on 4 vCPUs (AMD EPYC).", "Of these, the runs added for the analysis of the shells (methods run: r²SCAN) used 1.9 vCPU-minutes.", "Of these, the runs added for the analysis of the band edges (methods run: r²SCAN) used 1.9 vCPU-minutes.", "A calculation may also rest on runs that weren't added for it."]}}